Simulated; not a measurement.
{"formula": "BaAgAu", "space_group": "P-6m2", "property": "Bader charges", "method": {"name": "r²SCAN, with Bader's analysis of the density", "program": "our DFT code", "known_error": "In our tests on over 100 crystals, our DFT code's and VASP's mean charges of an element differed by 0.01 e in the median, and by about 0.3 e at most, in perchlorates, where our DFT code's match a calculation with all the electrons."}, "notes": ["A Bader charge is not an oxidation state: in a salt it's usually smaller, and in an alloy it also counts how the atoms share the space.", "Our own script averages the atoms' charges, and gives any maximum of the density on a bond between two like atoms of a non-metal or metalloid to those atoms.", "Electrons between the atoms, as in an electride, count as an atom's unless the density has a maximum there.", "The values leave out spin–orbit coupling."], "structure": {"cell": {"a": 4.834, "c": 4.288}, "sites": [["Ba", "1a", 0, 0, 0], ["Ag", "1d", "1/3", "2/3", 0.5], ["Au", "1f", "2/3", "1/3", 0.5]], "relaxed_in": "r²SCAN", "starting_structure": "a calculated one from the Open Quantum Materials Database"}, "values": {"mean_charges_e": {"Ba": 1.33, "Ag": -0.42, "Au": -0.9}, "mean_basin_volumes_Å3": {"Ba": 27.6, "Ag": 27.2, "Au": 32.0}}, "ground_state": {"method": "r²SCAN", "program": "our DFT code", "energy_above_hull_meV_per_atom": 0, "magnetic_order": "none"}, "run_times": {"this_property": ["Our DFT code, r²SCAN single point with Bader charges (3 atoms, 3,136 k-points): 20 s on 4 vCPUs (AMD EPYC)."]}}